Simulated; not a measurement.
{"formula": "Rb4MnF6", "space_group": "R-3c", "property": "orbital make-up of the electronic states", "method": {"name": "r²SCAN+U (U = 1.7 eV on Mn), with Löwdin's projections of the states", "program": "our DFT code", "known_error": "In our tests on eleven compounds of Cr to Ni, VASP's U, which acts on other orbitals than our DFT code's, gave the d states 1 to 9 points more of the valence edge, in one made the lowest empty state another band's, and moved the d states' centre up by up to 0.4 eV and the anion's p down by up to 0.6 in the five where those were compared, while another choice of orbitals often changes a share by 10 to 60% of itself."}, "notes": ["Our DFT code projects the states on free atoms' orbitals, made orthogonal by Löwdin's method, and our own script averages over energy, so counts and shares are approximate.", "A shell's centre is the mean energy of the middle 80% of its filled states, over all its element's atoms, and its marks are the means around their 10% and 90% points. Its count includes its share of the bonds, so a formally empty shell has one too.", "What a shell has below the lowest energy that is counted, as in the 2s bands of N, O and F, is left out, so its count can be short.", "Energies are from the valence-band top, and states are counted down to −12 eV, or −17 for Rb 4p. A shell may have gaps between its marks, so its centre is a mean and needn't be a level. Weight in a distant band can pull a mark far out, and the centre too.", "The U lowers the filled states of the shell that it acts on and raises the empty ones, so these figures depend on its size.", "The shares of the highest filled and the lowest empty state are means over any states that are degenerate with them. Those within 0.3 eV can differ, since a flatter band nearby can outweigh that state.", "These states are calculated without spin–orbit coupling, which would split Rb 4p.", "The remaining notes are on the crystal's structure and ground state.", "In our tests on five chlorides and bromides, the gap in r²SCAN with a U was up to 1.5 eV too narrow. We have tested no fluoride, whose gap may be several eV too narrow.", "r²SCAN+U can choose the wrong magnetic order, or give one to a crystal that really has none."], "caution": "Some of these results are doubtful; see the notes after them.", "structure": {"cell": {"a": 10.542, "c": 13.329}, "sites": [["Rb", "6a", 0, 0, 0.25], ["Rb", "18e", 0.3645, 0, 0.25], ["Mn", "6b", 0, 0, 0], ["F", "36f", 0.0214, 0.1752, 0.4067]], "relaxed_in": "r²SCAN+U (U = 1.7 eV on Mn)", "starting_structure": "a calculated one from the Alexandria database"}, "values": {"filled_shells": {"Rb 4p": {"electrons_per_atom": 6.0, "centre_eV": -9.91, "lower_mark_eV": -10.3, "upper_mark_eV": -9.7}, "Mn 3d": {"electrons_per_atom": 5.2, "centre_eV": -1.77, "lower_mark_eV": -4.5, "upper_mark_eV": 0.0}, "F 2p": {"electrons_per_atom": 5.8, "centre_eV": -3.43, "lower_mark_eV": -4.4, "upper_mark_eV": -2.8}}, "shares_within_0.3_eV_of_the_valence_band_top_percent": {"Mn 3d": 66, "F 2p": 32, "the rest": 2}, "shares_within_0.3_eV_of_the_conduction_band_bottom_percent": {"F 2p": 1, "the rest": 99}, "shares_of_the_highest_filled_state_percent": {"Mn 3d": 65, "F 2p": 33, "the rest": 2}, "shares_of_the_lowest_empty_state_percent": {"the rest": 100}, "other_spins_edge_below_the_valence_band_top_eV": 2.79, "other_spins_edge_above_the_conduction_band_bottom_eV": 0.17, "top_and_bottom_have_opposite_spins": false}, "ground_state": {"method": "r²SCAN+U", "program": "our DFT code", "energy_above_hull_meV_per_atom": 16, "magnetic_order": "ferromagnetic", "kind_of_order_is_decided_in_this_method": false}, "notes_on_the_results": {"notes": ["The highest energy at which Rb 4p holds most of the states is −9.60 eV, and the next band begins 4.65 eV above that.", "The rest of the states lies in shells that aren't named, such as most elements' outer s, or in no orbital, as between the atoms. At the conduction-band bottom it is so large that the named shells are a poor description. Most metals' empty p shells aren't projected on, so their neighbours' counts and shares take in part of that weight.", "The remaining notes are on the crystal's structure and ground state.", "The magnetic order is undecided, since the lowest states are too close to rank with confidence.", "The gap depends on the order: in r²SCAN+U and on the same k-points, another state, with opposed spins and no net moment, has a gap that is 0.10 eV wider."]}, "run_times": {"this_property": ["Our DFT code, r²SCAN+U single point with density of states (22 atoms, 4×4×4 k-mesh, 8×8×8 k-mesh for the density of states, spin-polarised): 1.9 min on 16 vCPUs (Intel Xeon)."]}}